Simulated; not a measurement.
{"formula": "Mg2Rh3Sn", "space_group": "Cmmm", "property": "electric field gradients and quadrupole couplings", "method": {"name": "r²SCAN", "program": "dft", "known_error": "In our tests on 74 crystals, 83 quadrupole couplings of various elements lay typically 10% from the measured ones, and within 25% four times in five, though small ones can be far off."}, "notes": ["The gradients are for atoms at rest. Vzz is the tensor's principal value of largest size. A coupling is the size of eQVzz/h, for the isotope's tabulated quadrupole moment Q (Stone, IAEA, INDC(NDS)-0833, 2021). A site's number counts its element's sites in the structure's order.", "Spin–orbit coupling is left out, which can move the gradients at and beside Sn. In our tests it moved some heavy elements' by next to nothing, and Bi's in Bi₂Se₃ by over half."], "caution": "Some of these results are doubtful; see the notes after them.", "values": {"sites": {"Mg": {"Vzz_1e21_V_per_m2": -0.21, "asymmetry": 0.88, "Vzz_axis": "along c", "isotope": "25Mg", "quadrupole_coupling_size_MHz": 1.02, "highest_NQR_line_MHz": 0.276}, "Rh1": {"Vzz_1e21_V_per_m2": -3.47, "asymmetry": 0.55}, "Rh2": {"Vzz_1e21_V_per_m2": -1.51, "asymmetry": 0.33}, "Sn": {"Vzz_1e21_V_per_m2": 6.58, "asymmetry": 0.47}}}, "structure": {"cell": {"a": 4.41, "b": 13.213, "c": 3.153}, "sites": [["Mg", "4i", 0, 0.3297, 0], ["Rh", "2c", 0.5, 0, 0.5], ["Rh", "4j", 0, 0.164, 0.5], ["Sn", "2a", 0, 0, 0]], "relaxed_in": "r²SCAN", "starting_structure": "a calculated one from the Alexandria database"}, "ground_state": {"method": "r²SCAN", "program": "dft", "energy_above_hull_meV_per_atom": 40, "magnetic_order": "none"}, "notes_on_the_results": {"notes": ["At Rh1, Rh2 and Sn, a coarser mesh of k-points may change the gradient by up to a quarter, or by 0.04 × 10²¹ V/m² where it is small.", "Where the asymmetry is near 1, Vzz's sign and axis say little.", "The remaining notes are on the crystal's structure and ground state.", "The crystal lies 40 meV per atom above another structure of this formula, one from OQMD in space group P-3m1."]}, "run_times": {"this_property": ["r²SCAN single point with electric field gradients (6 atoms, 4,160 k-points): 18 s on 16 vCPUs (Intel Xeon).", "r²SCAN single point with electric field gradients (6 atoms, 1,950 k-points): 32 s on 4 vCPUs (Intel Xeon).", "Together these used 6.9 vCPU-minutes."]}}